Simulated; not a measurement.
{"material": "WSe₂ on GaSe", "family": "stacked monolayers of unlike semiconductors", "design": {"first": "GaSe", "second": "WSe2"}, "what": "The band offsets of one monolayer on another. The barrier for an electron is the second sheet's conduction edge less the first's, and for a hole the first's valence edge less the second's. Where a sheet's two faces are of different elements, the one named last faces the other sheet. A polar sheet's free structure may be given either way up. No sheet's stability was tested. Structures are Cartesian, in Å.", "method": "Each free sheet is relaxed in r²SCAN+rVV10 within its structure type, after a rough relaxation in PBEsol. Its band edges against the vacuum are HSE06's, with r²SCAN's shift by spin–orbit coupling. A slightly strained common cell, relaxed in r²SCAN+rVV10, adds the dipole that joining makes. It stands for a twisted or incommensurate stack, on which the spacing and binding depend. The sheets' mixing of states and screening of each other are left out, as are excitons, and an alloy is one ordered cell. All is in VASP, without spin polarisation.", "check_against_measurements": {"summary": "No barrier for electrons was scored against a measurement in this family. Five between dichalcogenides of Mo, W or Pt were missed by 0.07 eV on average (Baranowski 2017, Li 2021, Catanzaro 2023, Zhao 2024, Zhang 2025). The one that was found for another sheet, from MoS₂ into BN, is converted from two measurements for holes that disagree (Xing 2020, Huberich 2026), and the calculation is 1.3 eV under their mean. The barrier for holes failed its check, mostly through doubtful measurements that it missed by up to 2.8 eV, as from WSe₂ into SnS₂ (Zribi 2019). It was 0.4 to 0.5 eV too small into BN from three dichalcogenides (Ulstrup 2019, Sushko 2020, Magorrian 2022), and 0.4 too large from MoSe₂ into PbI₂ (Xiao 2020). From WS₂ into GaS it is 0.97 eV, against 0.58 for stoichiometric GaS and 0.92 for a sulphur-poor film (Lu 2021). The least change below is a guess from those misses. No binding energy was checked.", "properties": {"barrier for electrons": {"bar": "unchecked", "least_change_taken_as_resolved": "0.6 eV"}}, "failed": {"barrier for holes": "an error in a change of 1.12 eV, against a bar of 0.35 and 1.07 for predicting no change, mostly through three doubtful measurements among nine"}}, "caution": "Some of these results are doubtful; see the notes after them.", "first": {"name": "GaSe", "formula": "GaSe", "structure_type": "like GaSe, with pairs of bonded cations", "edges_against_the_facing_vacuum_eV": {"r2SCAN": {"valence": -6.069, "conduction": -3.491}, "HSE06": {"valence": -6.356, "conduction": -3.353}, "HSE06_with_spin_orbit_shift": {"valence": -6.333, "conduction": -3.35}}, "edges_in_this_cell's_zone": ["0.28 Å⁻¹ from Γ", "Γ"], "gap_eV": 2.983, "least_direct_gap_eV": 3.05, "vacuum_rise_from_far_to_facing_side_eV": 0.0, "before_relaxing": {"symbols": ["Se", "Ga", "Ga", "Se"], "cell": [[3.7268, 0.0, 0.0], [-1.8634, 3.227503, 0.0], [0.0, 0.0, 18.655148]], "positions": [[0.0, 2.151669, 7.0], [0.0, 0.0, 8.107574], [0.0, 0.0, 10.547574], [0.0, 2.151669, 11.655148]]}, "relaxed": {"symbols": ["Se", "Ga", "Ga", "Se"], "cell": [[3.751026, 0.0, 0.0], [-1.875513, 3.248484, 0.0], [0.0, 0.0, 18.760122]], "positions": [[-0.0, 2.165656, 7.0], [-0.0, 0.0, 8.164081], [-0.0, 0.0, 10.596041], [-0.0, 2.165656, 11.760122]]}}, "second": {"name": "WSe2", "formula": "WSe2", "structure_type": "trigonal prisms, like MoS₂", "edges_against_the_facing_vacuum_eV": {"r2SCAN": {"valence": -5.308, "conduction": -3.622}, "HSE06": {"valence": -5.493, "conduction": -3.472}, "HSE06_with_spin_orbit_shift": {"valence": -5.248, "conduction": -3.527}}, "edges_in_this_cell's_zone": ["K", "K"], "gap_eV": 1.72, "least_direct_gap_eV": 1.72, "vacuum_rise_from_far_to_facing_side_eV": -0.0, "before_relaxing": {"symbols": ["Se", "W", "Se"], "cell": [[3.3667, 0.0, 0.0], [-1.68335, 2.915648, 0.0], [0.0, 0.0, 17.362545]], "positions": [[-0.0, 1.943765, 7.0], [0.0, 0.0, 8.681272], [-0.0, 1.943765, 10.362545]]}, "relaxed": {"symbols": ["Se", "W", "Se"], "cell": [[3.304491, 0.0, 0.0], [-1.652245, 2.861773, 0.0], [0.0, 0.0, 17.333978]], "positions": [[-0.0, 1.907849, 7.0], [-0.0, 0.0, 8.666989], [-0.0, 1.907849, 10.333978]]}}, "alignment": "type I, with both carriers lowest in WSe₂", "barriers_from_first_into_second_eV": {"electron": -0.168, "hole": -1.095}, "stack": {"principal_strains": [[0.0087, 0.0087], [-0.0084, -0.0084]], "spacing_A": 3.541, "rigid_binding_meV_per_A2": 14.56, "rise_of_second_sheet_by_the_dipole_eV": 0.009, "before_relaxing": {"symbols": ["Se", "Ga", "Ga", "Se", "Se", "Ga", "Ga", "Se", "Se", "Ga", "Ga", "Se", "Se", "W", "Se", "Se", "W", "Se", "Se", "W", "Se", "Se", "W", "Se"], "cell": [[6.553214, 0.0, 0.0], [-3.276607, 5.67525, 0.0], [0.0, 0.0, 25.3701]], "positions": [[2.184405, 3.7835, 7.0], [-0.0, 3.7835, 8.164081], [-0.0, 3.7835, 10.596041], [2.184405, 3.7835, 11.760122], [2.184405, 0.0, 7.0], [0.0, 0.0, 8.164081], [0.0, 0.0, 10.596041], [2.184405, 0.0, 11.760122], [-1.092202, 1.89175, 7.0], [3.276607, 1.89175, 8.164081], [3.276607, 1.89175, 10.596041], [-1.092202, 1.89175, 11.760122], [0.31, 2.06175, 18.3701], [-1.328304, 3.007625, 16.703111], [0.31, 2.06175, 15.036122], [3.586607, 2.06175, 18.3701], [1.948303, 3.007625, 16.703111], [3.586607, 2.06175, 15.036122], [-1.328303, 4.899375, 18.3701], [0.31, 0.17, 16.703111], [-1.328303, 4.899375, 15.036122], [1.948304, 4.899375, 18.3701], [3.586607, 0.17, 16.703111], [1.948304, 4.899375, 15.036122]]}, "relaxed": {"symbols": ["Se", "Ga", "Ga", "Se", "Se", "Ga", "Ga", "Se", "Se", "Ga", "Ga", "Se", "Se", "W", "Se", "Se", "W", "Se", "Se", "W", "Se", "Se", "W", "Se"], "cell": [[6.553214, 0.0, 0.0], [-3.276607, 5.67525, 0.0], [0.0, 0.0, 25.634482]], "positions": [[2.183131, 3.783806, 7.000261], [-0.001141, 3.783459, 8.1516], [-0.000625, 3.782527, 10.589754], [2.184968, 3.777542, 11.739199], [2.183161, -0.000237, 7.000801], [-0.001513, 6.8e-05, 8.151694], [-0.002141, 0.000626, 10.590217], [2.18617, 0.006166, 11.732999], [-1.092571, 1.89175, 7.0], [3.276235, 1.892255, 8.151487], [3.276496, 1.892847, 10.585442], [-1.097, 1.89192, 11.741804], [0.311533, 2.061878, 18.633981], [-1.327427, 3.003476, 16.956438], [0.316829, 2.062898, 15.276787], [3.585951, 2.061579, 18.633769], [1.950231, 3.008956, 16.955339], [3.586804, 2.061936, 15.273232], [-1.328586, 4.897615, 18.634482], [0.311003, 0.170587, 16.957351], [-1.327911, 4.892886, 15.285035], [1.947949, 4.899986, 18.634158], [3.585848, 0.170588, 16.956833], [1.94886, 4.905637, 15.279865]]}}, "notes_on_the_results": {"warnings": ["One barrier is too near zero for this method to settle the type of alignment."]}, "run_times": ["r²SCAN+rVV10 relaxation of a free sheet in VASP, on 9×9 k-points (4 atoms): 320 s on 16 vCPUs (AMD EPYC).", "r²SCAN and HSE06 bands of a free sheet in VASP, on 12×12 k-points (4 atoms): 232 s on 16 vCPUs (AMD EPYC).", "r²SCAN bands of a free sheet with spin–orbit coupling in VASP, on 24×24 k-points (4 atoms): 278 s on 16 vCPUs (AMD EPYC).", "r²SCAN+rVV10 relaxation of a free sheet in VASP, on 10×10 k-points (3 atoms): 314 s on 16 vCPUs (Intel Xeon).", "r²SCAN and HSE06 bands of a free sheet in VASP, on 18×18 k-points (3 atoms): 209 s on 16 vCPUs (Intel Xeon).", "r²SCAN bands of a free sheet with spin–orbit coupling in VASP, on 36×36 k-points (3 atoms): 575 s on 16 vCPUs (AMD EPYC).", "r²SCAN+rVV10 search for the stack's spacing in VASP, on 4×4 k-points (24 atoms): 529 s on 16 vCPUs (AMD EPYC).", "r²SCAN+rVV10 relaxation of the stack in VASP, on 4×4 k-points (24 atoms): 804 s on 16 vCPUs (Intel Xeon).", "r²SCAN+rVV10 energy and dipole of the stack in VASP, on 4×4 k-points (24 atoms): 379 s on 16 vCPUs (AMD EPYC).", "r²SCAN+rVV10 energy and dipole of the stack's lower sheet in VASP, on 4×4 k-points (12 atoms): 230 s on 16 vCPUs (AMD EPYC).", "r²SCAN+rVV10 energy and dipole of the stack's upper sheet in VASP, on 4×4 k-points (12 atoms): 146 s on 16 vCPUs (AMD EPYC)."]}